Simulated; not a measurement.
{"formula": "FrMo3O8", "space_group": "P-3m1", "property": "refractive index and optical absorption", "method": {"name": "r²SCAN+U by independent particles, moved to HSE06's gap, without excitons, local fields, phonons or spin–orbit coupling", "program": "dft", "known_error": "We have no test on magnets, and in our tests on 54 other crystals with direct gaps over 1.2 eV, it missed the refractive index measured below the gap by 3% on average."}, "notes": ["In a magnet one shift for all transitions is crude, and those within an ion's own shell, which colour many such crystals, are missing. Its magnetic order, with its orbitals, has less symmetry than the given structure, and so adds to any difference between polarisations. Domains, or warmth, would average that part out.", "Spin–orbit coupling, which is left out, may change the gap and this spectrum.", "The onsets share the error of HSE06's gap. In our one test on a magnet of a 4d or 5d metal HSE06's gap was about 2 eV wider than the measured one, and in 44 magnetic insulators of 3d metals it missed by 0.7 eV on average.", "The remaining notes are on the crystal's structure and ground state.", "Nearly all the compounds of Fr from which the hull is built are copies of like elements' compounds, so a missing competing phase is likelier than usual.", "The gap in r²SCAN+U may be too narrow, but a U on Mo or W can also open a gap in a crystal that is really a metal.", "r²SCAN+U can choose the wrong magnetic order, or give one to a crystal that really has none."], "caution": "Some of these results are doubtful; see the notes after them.", "structure": {"cell": {"a": 5.851, "c": 8.288}, "sites": [["Fr", "1a", 0, 0, 0], ["Mo", "1b", 0, 0, 0.5], ["Mo", "2d", "1/3", "2/3", 0.2853], ["O", "2d", "1/3", "2/3", 0.0771], ["O", "6i", 0.1665, 0.8335, 0.3525]], "relaxed_in": "r²SCAN+U (U = 2.7 eV on Mo)", "starting_structure": "a guess, made by putting other elements into another crystal's structure, with its cell estimated from like compounds, by learned potentials and a fit to DFT's volumes"}, "values": {"refractive_index_at_long_wavelengths": 2.03, "electronic_permittivity": 4.13, "refractive_index_at_589_nm": 2.24, "refractive_index_at_589_nm_by_polarisation": {"across c": 2.29, "along c": 2.14}, "birefringence_at_long_wavelengths": 0.045, "birefringence_at_589_nm": 0.157, "abbe_number": null, "onset_of_direct_absorption_at_1_per_μm_eV": 2.41, "onset_above_band_gap_eV": 0.18, "onset_of_direct_absorption_at_10_per_μm_eV": 2.68, "direct_absorption_at_589_nm_per_μm": 0, "efficiency_of_an_ideal_solar_cell_0.5_μm_thick_by_direct_absorption_percent": 12.5}, "ground_state": {"method": "r²SCAN+U", "program": "dft", "energy_above_hull_meV_per_atom": 0, "magnetic_order": "antiferromagnetic"}, "notes_on_the_results": {"notes": ["Every transition is moved down by 0.19 eV, which makes the least direct gap 2.40 eV, as in HSE06. The band gap in HSE06 is 2.22 eV, and without phonons nothing is absorbed between the two.", "The transition across r²SCAN+U's least direct gap is weak: its Kane energy 2|p|²/m is 0.20 eV, as a mean over polarisations (0.21 across c and 0.17 along c). The first transition at that point whose mean Kane energy is 1 eV or more lies 0.27 eV higher.", "Some polarisation reaches 1 per μm at 2.40 eV, and at 2.62 eV all of them do, a spread of 0.22 eV.", "Up to 9 eV, the mean ε₂, smoothed by 0.1 eV, has peaks of 3.8 at 2.8 eV, 5.9 at 5.1 eV, 3.4 at 6.0 eV and 3.1 at 8.0 eV.", "The mean index rises by 0.4135 from 656 to 486 nm, for an Abbe number of 3.0, which doesn't count, since the crystal absorbs at or near those wavelengths.", "Sunlight (AM1.5G) offers 10.2 mA/cm² above the band gap of 2.22 eV, of which a film 500 nm thick on a mirror, with no reflection at its front, absorbs 7.1 by direct transitions. With only the radiative loss of a perfect absorber with that gap, a film's efficiency would be 12.5%.", "The order of its spins splits polarisations that the given structure makes alike, so the spread of the onsets is unsure, and the birefringence may owe something to that order.", "HSE06 can hold up moments and open a false gap in a compound of a 4d or 5d metal that is really a metal, as many ruthenates and molybdates are.", "The remaining notes are on the crystal's structure and ground state.", "A non-collinear magnetic order, of which none was calculated, is likely to be lower."]}, "run_times": {"this_property": ["HSE06 single point with band energies (24 atoms, 9 k-points, bands at 4 k-points, spin-polarised): 40 s on 32 vCPUs (Intel Xeon).", "PBEsol+U single point (24 atoms, 9 k-points, spin-polarised): 14 s on 4 vCPUs (Intel Xeon).", "HSE06 single point (24 atoms, 9 k-points, spin-polarised): 16 s on 32 vCPUs (Intel Xeon).", "r²SCAN+U single point with independent-particle optics, 2 runs (24 atoms, 144 k-points, spin-polarised): 64 s (1 k-point for the optics, 74 empty bands) and 50 min (124 empty bands, k·p interpolation between the k-points) on 16 vCPUs (Intel Xeon).", "Together these used 14 vCPU-hours."]}}